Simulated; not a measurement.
{"formula": "Ca2MgZn4Al3", "space_group": "P-4m2", "property": "relaxed structure and formation energy", "method": {"name": "r²SCAN", "program": "dft", "known_error": "On alloys and other crystals with few anions or none in our tests, it missed measured formation enthalpies by 0.05 eV per atom and volumes by 1.5% on average. Its competing phases and elements may have used any of our builds. Put on one zero, their energies agreed within 0.13 meV per atom in nine of ten, but about one magnetic run in fifty ended in another state."}, "notes": ["A learned potential took the relaxation's first steps, and DFT finished it. No distortion of lower symmetry was looked for, except any that an order of spins or orbitals brings, so the crystal may be unstable against one.", "The hull is built from a list of measured and predicted phases of these elements, in the same method. Most of those were relaxed by a learned potential and then loosely by DFT, which in a few left the potential's cell as it was.", "The states at the Fermi level are averaged over about 0.1 eV.", "A label such as Zn1 counts that element's sites, in the structure's order.", "Our list of phases has no other structure of this formula, so none was compared."], "values": {"formation_energy_eV_per_atom": -0.25, "energy_above_hull_meV_per_atom": 53, "cohesive_energy_eV_per_atom": 2.5, "band_gap_eV": 0.0, "states_at_fermi_level_per_eV_per_atom": 0.4, "unenhanced_sommerfeld_coefficient_mJ_per_K2_per_mol_of_atoms": 0.95, "density_g_per_cm3": 3.7, "volume_Å3_per_atom": 20.05, "magnetic_order": "none", "dimensions_of_bonding": 3, "is_polar": false, "nearest_neighbours_Å": {"Zn–Al": 2.49, "Mg–Zn": 2.65, "Ca–Al": 3.25}, "neighbours": {"Ca": "6 Al (4 at 3.25 and 2 at 3.56 Å), 8 Zn (4 at 3.28 and 4 at 3.40 Å) and 2 Mg at 3.56 Å", "Mg": "4 Zn at 2.65 Å, 4 Al at 3.02 Å and 4 Ca at 3.56 Å [distorted cuboctahedron]", "Zn1 and Zn2": "4 Al at 2.57 Å, 4 Zn at 3.02 Å and 4 Ca at 3.40 Å [distorted cuboctahedron]", "Zn3": "3 Al (1 at 2.49 and 2 at 2.65 Å), 2 Mg at 2.65 Å and 4 Ca at 3.28 Å", "Al1": "4 Zn at 2.65 Å, 4 Mg at 3.02 Å and 4 Ca at 3.56 Å [distorted cuboctahedron]", "Al2": "5 Zn (1 at 2.49 and 4 at 2.57 Å) and 4 Ca at 3.25 Å"}, "lowest_mixture_of_other_formulas": [{"formula": "CaZn2Al2", "space_group": "I4/mmm", "share_of_atoms": 0.75, "formation_energy_eV_per_atom": -0.338, "structure_is_from": "the Materials Project"}, {"formula": "CaMg2Zn", "space_group": "Cmcm", "share_of_atoms": 0.15, "formation_energy_eV_per_atom": -0.175, "structure_is_from": "OQMD"}, {"formula": "CaMgZn5", "space_group": "Pnma", "share_of_atoms": 0.087, "formation_energy_eV_per_atom": -0.263, "structure_is_from": "Alexandria"}, {"formula": "Mg", "share_of_atoms": 0.013}], "energy_above_that_mixture_meV_per_atom": 53}, "structure": {"cell": {"a": 4.27, "c": 10.996}, "sites": [["Ca", "2g", 0, 0.5, 0.2592], ["Mg", "1a", 0, 0, 0], ["Zn", "1c", 0.5, 0.5, 0.5], ["Zn", "1d", 0, 0, 0.5], ["Zn", "2g", 0, 0.5, 0.8569], ["Al", "1b", 0.5, 0.5, 0], ["Al", "2g", 0, 0.5, 0.6304]], "relaxed_in": "r²SCAN", "before_relaxation": {"source": "a calculated one from the Alexandria database", "space_group": "P-4m2", "cell": {"a": 4.306, "c": 11.078}, "sites": [["Ca", "2g", 0, 0.5, 0.2605], ["Mg", "1a", 0, 0, 0], ["Zn", "1c", 0.5, 0.5, 0.5], ["Zn", "1d", 0, 0, 0.5], ["Zn", "2g", 0, 0.5, 0.857], ["Al", "1b", 0.5, 0.5, 0], ["Al", "2g", 0, 0.5, 0.6298]]}}, "notes_on_the_results": {"notes": ["The formation energy is relative to fcc Ca, hcp Mg, hcp Zn and fcc Al.", "No lower state came from starting with parallel spins."]}, "run_times": {"relaxation_and_ground_state": ["The learned potential PET-MAD, first guess at the structure, which DFT may not use (10 atoms): 12 s on 4 vCPUs (AMD EPYC).", "r²SCAN single point, 5 runs (10 atoms): from 10 s (50 k-points, spin-polarised) to 22 s (196 k-points, spin-polarised, light settings) on 4 vCPUs (Intel Xeon), summing to 83 s.", "r²SCAN relaxation, 2 runs (10 atoms): 11 s (432 k-points, 6 steps) and 17 s (196 k-points, 11 steps) on 16 vCPUs (AMD EPYC).", "r²SCAN single point with band energies (10 atoms, 256 k-points, bands at 121 k-points): 15 s on 16 vCPUs (AMD EPYC).", "Together these used 18 vCPU-minutes."]}}